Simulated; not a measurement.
{"formula": "EuB3O6", "space_group": "C2/c", "property": "orbital make-up of the electronic states", "method": {"name": "r²SCAN, with Löwdin's projections of the states", "program": "our DFT code", "known_error": "In our tests on 61 crystals, our DFT code and VASP agreed within 0.05 eV on a centre and 1 point on a share nine times in ten, but another choice of orbitals often changes a share by 10 to 60% of itself, and typically moves a centre by 0.1 eV, or by 0.3 for an early metal's d and 0.7 for a metal's p."}, "notes": ["Our DFT code projects the states on free atoms' orbitals, made orthogonal by Löwdin's method, and our own script averages over energy, so counts and shares are approximate.", "A shell's centre is the mean energy of the middle 80% of its filled states, over all its element's atoms, and its marks are the means around their 10% and 90% points. Its count includes its share of the bonds, so a formally empty shell has one too.", "What a shell has below the lowest energy that is counted, as in the 2s bands of N, O and F, is left out, so its count can be short.", "Energies are from the valence-band top, and states are counted down to −12 eV. A shell may have gaps between its marks, so its centre is a mean and needn't be a level. Weight in a distant band can pull a mark far out, and the centre too.", "The shares of the highest filled and the lowest empty state are means over any states that are degenerate with them. Those within 0.3 eV can differ, since a flatter band nearby can outweigh that state.", "The rest of the states lies in shells that aren't named, such as most elements' outer s, or in no orbital, as between the atoms. Most metals' empty p shells aren't projected on, so their neighbours' counts and shares take in part of that weight.", "The d shell of Eu is wide enough to take in part of the neighbours' states, so its weight in the filled states can be too high.", "These states are calculated without spin–orbit coupling, which would split Eu 4f.", "The remaining notes are on the crystal's structure and ground state.", "r²SCAN puts Eu's filled 4f levels too high, which narrows the gap of a compound of divalent Eu or closes it, and its volume can be 5% too small. It also binds trivalent Eu too weakly, by about 0.6 eV for each Eu atom beyond its usual error, in our test against measurement.", "Beside the open 4f shell of trivalent Ce, Eu or Yb, the gap in r²SCAN usually opens at the 4f levels, and was 4 to 8 times too narrow in our tests on five oxides.", "r²SCAN can choose the wrong magnetic order, or give one to a crystal that really has none."], "caution": "The crystal's structure or ground state is in some doubt; see the notes after the results.", "structure": {"cell": {"a": 9.807, "b": 8.146, "c": 6.275, "beta": 126.86}, "sites": [["Eu", "4e", 0, 0.2147, 0.25], ["B", "4e", 0, 0.7717, 0.25], ["B", "8f", 0.2326, 0.4339, 0.0935], ["O", "8f", 0.1005, 0.323, 0.9946], ["O", "8f", 0.1027, 0.1219, 0.7062], ["O", "8f", 0.2146, 0.4102, 0.5159]], "relaxed_in": "r²SCAN", "starting_structure": "a measured one from the Crystallography Open Database"}, "values": {"filled_shells": {"Eu 5d": {"electrons_per_atom": 1.1, "centre_eV": -3.49, "lower_mark_eV": -6.2, "upper_mark_eV": -1.4}, "Eu 4f": {"electrons_per_atom": 6.2, "centre_eV": -1.4, "lower_mark_eV": -2.2, "upper_mark_eV": -0.7}, "B 2p": {"electrons_per_atom": 1.1, "centre_eV": -5.76, "lower_mark_eV": -8.6, "upper_mark_eV": -2.9}, "O 2p": {"electrons_per_atom": 4.9, "centre_eV": -3.5, "lower_mark_eV": -7.6, "upper_mark_eV": -1.1}}, "shares_within_0.3_eV_of_the_valence_band_top_percent": {"O 2p": 66, "Eu 4f": 31, "Eu 5d": 1, "the rest": 2}, "shares_within_0.3_eV_of_the_conduction_band_bottom_percent": {"Eu 4f": 86, "O 2p": 11, "Eu 5d": 1, "the rest": 2}, "shares_of_the_highest_filled_state_percent": {"O 2p": 72, "Eu 4f": 25, "Eu 5d": 1, "the rest": 1}, "shares_of_the_lowest_empty_state_percent": {"Eu 4f": 94, "O 2p": 4, "the rest": 2}, "other_spins_edge_below_the_valence_band_top_eV": 0.34, "other_spins_edge_above_the_conduction_band_bottom_eV": 3.9, "top_and_bottom_have_opposite_spins": false}, "ground_state": {"method": "r²SCAN", "program": "our DFT code", "energy_above_hull_meV_per_atom": 19, "magnetic_order": "ferromagnetic", "kind_of_order_is_decided_in_this_method": false}, "notes_on_the_results": {"notes": ["The remaining notes are on the crystal's structure and ground state.", "Its Eu has a moment of about 6 μB, which marks it as trivalent, or nearly so. The real trivalent ion has no moment in its ground state, since its orbital moment, which is left out here, cancels its spin. r²SCAN also puts its one empty majority-spin 4f level at or just above the Fermi level, which closes any real gap or makes it far too narrow.", "The magnetic order is undecided, since the lowest states are too close to rank with confidence."]}, "run_times": {"this_property": ["Our DFT code, r²SCAN single point with density of states (20 atoms, 7×7×7 k-mesh, 1,100-point k-mesh for the density of states, spin-polarised): 1.9 min on 16 vCPUs (AMD EPYC)."]}}